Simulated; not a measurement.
{"formula": "BaNdFe2O5", "space_group": "P4/mmm", "property": "magnetic ordering temperature, exchange couplings and magnons", "method": {"name": "r²SCAN linear response, with a classical Monte Carlo", "program": "Our DFT code and UppASD 6.0.2"}, "notes": ["The spins are turned slightly, with all the electrons free to relax, and the energy is mapped on E = −Σ J e·e over pairs of unit vectors, so a positive J favours parallel spins.", "The magnons are from linear spin-wave theory without anisotropy.", "The response leaves out the U with which the crystal was relaxed.", "The Curie–Weiss temperature is much rougher than an ordering temperature, and can have the wrong sign where couplings compete.", "A coupling's neighbours are the number of such pairs that an atom of its first site has, on average.", "With the same couplings, quantum spins S would have mean-field and Curie–Weiss temperatures (S + 1)/S times as large as these classical ones.", "The remaining notes are on the crystal's structure and ground state.", "A real form can lie above another if it is made at high pressure or temperature. DFT can also misrank two forms, as r²SCAN puts rutile above anatase, and hcp Co above bcc.", "Nd is calculated as trivalent, with its 4f electrons held in the core, so their moment and levels are left out. Its PAW file is pslibrary's, regenerated with an added f projector that was set by agreement with VASP.", "In our tests on oxides, the gap in r²SCAN with a U missed measured ones by 0.5 eV on average, and was about as often too wide as too narrow.", "r²SCAN+U can choose the wrong magnetic order, or give one to a crystal that really has none."], "caution": "The crystal's structure or ground state is in some doubt; see the notes after the results.", "values": {"neel_temperature_without_4f_moments_K": 536, "mean_field_temperature_without_4f_moments_K": 804, "curie_weiss_temperature_without_4f_moments_K": -180, "model_keeps_the_order": true, "magnon_bandwidth_meV": 133, "fastest_magnon_speed_km_per_s": 25, "mean_spins_with_what_they_induce_μB": {"Fe": 4.3}, "chief_couplings": [{"pair": "Fe–Fe", "distance_Å": 3.57, "neighbours": 1, "spins": "parallel", "J_meV": 74.1}, {"pair": "Fe–Fe", "distance_Å": 3.97, "neighbours": 4, "spins": "opposed", "J_meV": -28.4}, {"pair": "Fe–Fe", "distance_Å": 4.01, "neighbours": 1, "spins": "opposed", "J_meV": -7.3}, {"pair": "Fe–Fe", "distance_Å": 5.62, "neighbours": 4, "spins": "parallel", "J_meV": 1.0}, {"pair": "Fe–Fe", "distance_Å": 7.59, "neighbours": 2, "spins": "opposed", "J_meV": -2.5}]}, "structure": {"cell": {"a": 3.974, "c": 7.585}, "sites": [["Ba", "1a", 0, 0, 0], ["Nd", "1b", 0, 0, 0.5], ["Fe", "2h", 0.5, 0.5, 0.2646], ["O", "1c", 0.5, 0.5, 0], ["O", "4i", 0, 0.5, 0.3014]], "relaxed_in": "r²SCAN+U (U = 2.5 eV on Fe)", "starting_structure": "a measured one from the Crystallography Open Database"}, "ground_state": {"method": "r²SCAN+U", "program": "our DFT code", "energy_above_hull_meV_per_atom": 18, "magnetic_order_without_4f_moments": "antiferromagnetic"}, "notes_on_the_results": {"notes": ["In this calculation it is an insulator. The 4f spins of Nd are left out, since those electrons are held in the core. So these results are for the other spins alone. In the real crystal the 4f spins couple to those, which can change the order, its temperature and its magnons, most where the other spins' own couplings are weak.", "All of one atom's couplings add up to: Fe +208 meV. In such a sum each counts as positive where it favours this order. The model fades them out between 7 and 14 Å, and each sum is of the faded ones, though the chief couplings are given whole. In the model, parallel spins lie 127 meV per spin above this order, with the structure held.", "In the model this order is stable against every small turn, so no spiral, canting or other order lies lower.", "The response is on a k-mesh of 147 points, with a smearing of 0.05 eV.", "For Cr, Mn, Fe and Ni, r²SCAN's couplings are usually too strong (judging by Alaei et al., arXiv:2504.15764). Classical spins order too low, which partly hides that in the temperature.", "The remaining notes are on the crystal's structure and ground state.", "Another structure of this formula, one from the Materials Project in space group Pmma, lies 7 meV per atom below the crystal.", "The lowest calculated mixture of competing phases rests on the fitted energy of Fe, with which that metal's compounds are usually off by 0.1 eV for each of its atoms, and seldom by over 0.3. Alloys and other metal-rich compounds of Fe are left out in r²SCAN+U, and one of them might lower the mixture."]}, "run_times": {"this_property": ["Our DFT code, r²SCAN single point (18 atoms, 75 k-points, spin-polarised, light settings): 13 s on 4 vCPUs (AMD EPYC).", "Our DFT code, r²SCAN single point with exchange couplings (18 atoms, 147 k-points, spin-polarised): 78 s on 16 vCPUs (Intel Xeon).", "UppASD, classical Heisenberg Monte Carlo temperature scan with the model's ground state and spin waves (4 spins and 364 couplings per cell, supercells of some thousands of spins): 2.1 min on 2 vCPUs (AMD EPYC).", "Together these used 26 vCPU-minutes."]}}